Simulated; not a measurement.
{"formula": "Y2Ti2O7", "space_group": "Fd-3m", "property": "the electronic and static permittivities, Born charges and optical vibrations at Γ", "method": {"name": "the dielectric response, starting from the crystal as relaxed in r²SCAN0", "program": "our DFT code", "run_in": "r²SCAN0", "by_quantity": ["birefringence: r²SCAN0, of the electrons alone, at long wavelengths; in size", "refractive index: r²SCAN0, of the electrons alone, at long wavelengths"], "in_general": "Perturbation theory gives the electronic permittivity and, except in most magnets, the Born charges. Where it can't take the ground state's functional, another stands in. Harmonic vibrations give the ions' part. Against measurements, r²SCAN's electronic permittivity was typically 5% off (HSE06's 2%), at worst 31% high or 66% low, and the top frequency 3%. Across 120 crystals, r²SCAN's static permittivity was typically 4% off below 20, and 21% above. Our DFT code gives the electrons' response and force constants. A repeat uses VASP. Our own scripts take slopes where runs give only forces or Berry phases, impose symmetry and sum rules, find the modes, and apply Gonze and Lee's formulas.", "caveats": ["Our DFT code calculated the response to a field and the vibrations at Γ by perturbation theory in r²SCAN0, for the relaxed crystal. The force constants come from a coarser k-mesh than usual, and are corrected by the change that r²SCAN shows between the two. The field's k-mesh was a little too coarse. So the response is corrected by two thirds of the change that r²SCAN shows from that mesh to a converged one, since HSE06's electronic permittivity changed by about that share in our tests."]}, "structure": {"origin_choice": 2, "cell": {"a": 10.037}, "sites": [["Y", "16c", 0, 0, 0], ["Ti", "16d", 0.5, 0.5, 0.5], ["O", "8a", 0.125, 0.125, 0.125], ["O", "48f", 0.4209, 0.125, 0.125]], "relaxed_in": "r²SCAN0", "starting_structure": "a measured one from the Crystallography Open Database"}, "values": {"electronic_permittivity": 4.63, "static_permittivity": 81.3, "refractive_index": 2.152, "birefringence": 0, "lowest_optical_vibration_at_Γ_in_cm⁻¹": 52, "highest_vibration_at_Γ_without_the_longitudinal_shift_in_cm⁻¹": 821, "highest_vibration_at_Γ_with_the_longitudinal_shift_in_cm⁻¹": 821}, "notes_on_the_results": {"notes": ["Our DFT code calculated the response to a field and the vibrations at Γ by perturbation theory in r²SCAN0, for the relaxed crystal. The force constants come from a coarser k-mesh than usual, and are corrected by the change that r²SCAN shows between the two. The field's k-mesh was a little too coarse. So the response is corrected by two thirds of the change that r²SCAN shows from that mesh to a converged one, since HSE06's electronic permittivity changed by about that share in our tests. Uncorrected, its mean is 4.49.", "Electronic permittivity ε∞, with the ions held: 4.63. Well below the gap and above the vibrations, the mean gives a refractive index of 2.152.", "Born charges in e, as means over directions: Y +3.86, Ti +6.17, O1 −2.62, O2 −2.91 (principal values −4.57, −2.35 and −1.80).", "Static permittivity, with the ions free and the cell held: 81.3. Of the 76.7 that the ions add to the mean, 45.2 comes from the vibration at 147 cm⁻¹ (kinetic energy 55% Y and 38% O), 15.4 from that at 100 cm⁻¹ (70% Ti and 29% Y) and 9.41 from that at 203 cm⁻¹ (55% O and 37% Y). The polar vibrations' mean frequency, weighted by what each adds and taken over inverse squares, is 140 cm⁻¹.", "Optical vibrations at Γ, without the longitudinal shift, run from 52 to 821 cm⁻¹, and number 63. The lowest one's kinetic energy is 93% Y, and the highest one's 100% O. With the field that a long polar wave brings, the polar vibrations reach 767 cm⁻¹ at most, so the highest frequency is still the 821 of one that isn't polar."]}, "run_times": {"this_calculation": ["Our DFT code, r²SCAN0 DFPT Γ-point phonons with their ground state (22 atoms, 16 k-points): 9.6 min on 16 vCPUs (AMD EPYC).", "Our DFT code, r²SCAN DFPT Γ-point phonons with their ground state, 2 runs (22 atoms): 53 s (16 k-points) and 2.5 min (4×4×4 k-mesh) on 16 vCPUs (AMD EPYC).", "Our DFT code, r²SCAN0 single point (22 atoms, 2×2×2 k-mesh): 19 s on 16 vCPUs (Intel Xeon).", "Our DFT code, r²SCAN0 DFPT permittivity and Born charges with their ground state (22 atoms, 2×2×2 k-mesh): 90 s on 16 vCPUs (Intel Xeon).", "Our DFT code, r²SCAN DFPT permittivity and Born charges with their ground state (22 atoms, 2×2×2 k-mesh): 22 s on 4 vCPUs (AMD EPYC).", "Our DFT code, r²SCAN DFPT permittivity and Born charges with their ground state (22 atoms, 4×4×4 k-mesh, 6×6×6 k-mesh for the field's response in a reduced basis): 2.2 min on 16 vCPUs (AMD EPYC).", "Together these used 4.6 vCPU-hours."]}}